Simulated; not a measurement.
{"formula": "SnCl2", "space_group": "Pnma", "property": "an insulator's quasiparticle gap, with spin–orbit coupling", "method": {"name": "G₀W₀ with spin–orbit coupling, starting from the crystal as relaxed in r²SCAN+rVV10", "program": "dft", "run_in": "G₀W₀ with spin–orbit coupling", "as_run": ["G₀W₀ from r²SCAN, by the DFT code, on the structure that r²SCAN+rVV10 relaxed in the DFT code, with the screening's full dependence on frequency and without phonons. Each band edge is then moved as spin–orbit coupling moves it in r²SCAN."], "by_quantity": ["band gap, least direct gap: G₀W₀ from r²SCAN, plus r²SCAN's shift by spin–orbit coupling"], "in_general": "One step of many-body perturbation theory corrects the band edges, usually r²SCAN's. With elements beyond Ni, each then moves as spin–orbit coupling moves it in r²SCAN. Excitons and phonons are left out. On 23 heavy-atom crystals it missed measured gaps by 0.2 eV on average and 0.9 at worst, mostly too wide. Beyond those, CsF's was 0.8 too narrow. Copper's filled d levels make gaps about 1 eV too narrow, probably partly because our basis is incomplete. The DFT code calculates the quasiparticle levels, and r²SCAN's with and without the coupling. Our own scripts extrapolate the first in plane waves and k-points, interpolate them onto the crystal's denser bands, and add the coupling's effect.", "caveats": ["No parameter was fitted to measurement, but r²SCAN is G₀W₀'s usual start here because it came nearest to measured gaps in tests, which may have included this crystal."]}, "notes": ["G₀W₀ from r²SCAN, by the DFT code, on the structure that r²SCAN+rVV10 relaxed in the DFT code, with the screening's full dependence on frequency and without phonons. Each band edge is then moved as spin–orbit coupling moves it in r²SCAN."], "values": {"band_gap_by_G₀W₀_plus_r²SCAN's_shift_by_spin–orbit_coupling_in_eV": 4.74, "least_direct_gap_by_G₀W₀_plus_r²SCAN's_shift_by_spin–orbit_coupling_in_eV": 4.96, "excess_of_the_least_direct_gap_over_the_band_gap_by_G₀W₀_plus_r²SCAN's_shift_by_spin–orbit_coupling_in_eV": 0.22}, "structure": {"cell": {"a": 7.828, "b": 4.315, "c": 9.305}, "sites": [["Sn", "4c", 0.2306, 0.25, 0.0708], ["Cl", "4c", 0.0226, 0.25, 0.848], ["Cl", "4c", 0.143, 0.25, 0.4222]], "relaxed_in": "r²SCAN+rVV10", "starting_structure": "a measured one from the Crystallography Open Database"}, "notes_on_the_results": {"notes": ["Band gap in G₀W₀, with spin–orbit coupling: 4.74 eV, indirect, from a point near k = (0, 0.33, 0) to the zone-boundary point k = (0.5, 0, 0.5). The least direct gap is 4.96 eV, at the zone-boundary point k = (0.5, 0, 0). Here k is in the reciprocal axes of the conventional cell. Without the coupling the band gap is 4.79 eV. The steps and the error that follow are of that gap.", "In r²SCAN without rVV10, G₀W₀'s two edge states lie 3.41 eV apart. With bare exact exchange in place of r²SCAN's exchange and correlation they would lie 9.6 eV apart, so screening takes back 4.8 eV. The quasiparticles' weights Z are 0.78 at the top and 0.81 at the bottom.", "Convergence: 20 k-points, with the screening and the empty bands cut off at 100 eV, give an unconverged 4.50 eV. Extrapolating the mesh, from 8 and 20 points, changes that by +0.02 eV. Extrapolating the basis, by runs with harder PAW files and cutoffs of up to 260 eV on a coarser mesh, and by a remainder that is fitted to higher cutoffs in small cells, changes it by +0.28 eV. The numerical error is about ±0.07 eV, mostly from the basis."], "on_the_method": {"caveats": ["The numerical error is about ±0.07 eV, mostly from the basis."], "uncertainty_of_the_calculation": {"band gap": "0.07 eV"}}}, "run_times": {"this_calculation": ["G₀W₀@r²SCAN quasiparticle energies with their ground state, 4 runs (12 atoms): from 63 s (2 k-points, 770 bands, 100 eV screening cutoff) to 9.5 min (2 k-points, 1,585 bands, 165 eV screening cutoff) on 4 vCPUs, summing to 17 min.", "G₀W₀@r²SCAN quasiparticle energies with their ground state, 2 runs (12 atoms): 7.0 min (20 k-points, 770 bands, 100 eV screening cutoff) and 14 min (2 k-points, 3,064 bands, 260 eV screening cutoff) on 16 vCPUs (Intel Xeon).", "r²SCAN+rVV10 single point with band energies, 2 runs (12 atoms, 36 k-points): 15 s (bands at 8 k-points) and 15 s (bands at 4 k-points) on 4 vCPUs (AMD EPYC).", "r²SCAN single point, 2 runs (12 atoms): 7 s (36 k-points) and 16 s (126 k-points) on 4 vCPUs.", "r²SCAN single point with band energies (12 atoms, 36 k-points, bands at 69 k-points): 5 s on 16 vCPUs (AMD EPYC).", "r²SCAN single point with band energies, 5 runs (12 atoms, 36 k-points): from 7 s (bands at 10 k-points) to 13 s (bands at 32 k-points) on 4 vCPUs (AMD EPYC), summing to 47 s.", "r²SCAN+SOC single point with band energies (12 atoms, 36 k-points, with a search for the band edges over many further k-points): 2.6 min on 16 vCPUs (AMD EPYC).", "Together these used 7.6 vCPU-hours."]}}